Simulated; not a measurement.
{"formula": "Sr3Zn3Al", "space_group": "C2/m", "property": "surface energy and work function", "of": {"face": "(0 0 1)", "termination": "SrZn, with SrZn at 2.32 Å and Sr at 4.58 Å beneath it as cut"}, "method": {"name": "r²SCAN on a slab", "program": "dft", "known_error": "In our r²SCAN tests on four faces of Fe and Ni, work functions were 0.25 to 1.0 eV too low, and Fe's mean surface energy matched measurement; other magnets' are untested."}, "notes": ["The slab was started in the crystal's magnetic order, and no other was tried at the face.", "The surface stress is rough: in our test on one face of a metal, it went from 0.8 to 1.9 N/m with the mesh and the thickness.", "The slab is bare and stoichiometric. A learned potential (PET-OMat) chose its cut and starting positions, from which r²SCAN relaxed it. A reconstruction may have been missed, and no other thickness was tried."], "caution": "The crystal's structure or ground state is in some doubt; see the notes after the results.", "structure": {"cell": {"a": 11.499, "b": 4.674, "c": 15.745, "beta": 110.76}, "sites": [["Sr", "4i", 0.0384, 0, 0.3901], ["Sr", "4i", 0.104, 0, 0.9212], ["Sr", "4i", 0.2622, 0, 0.2352], ["Zn", "4i", 0.3597, 0, 0.4594], ["Zn", "4i", 0.4074, 0, 0.9204], ["Zn", "4i", 0.4327, 0, 0.7621], ["Al", "4i", 0.2519, 0, 0.6005]], "relaxed_in": "r²SCAN", "starting_structure": "a calculated one from the Alexandria database", "slab": {"atoms": 14, "thickness_A": 14.7, "surface_cell": {"a": 4.67, "b": 6.21, "gamma": 67.9}}}, "values": {"surface_energy_J_per_m2": 0.59, "work_function_eV": 2.67, "tensile_surface_stress_averaged_over_directions_N_per_m": 0.2, "outer_atoms_move_out_from_slab_middle_A": {"Sr": 0.02, "Zn": -0.33}}, "ground_state": {"method": "r²SCAN", "program": "dft", "energy_above_hull_meV_per_atom": 13, "magnetic_order": "ferromagnetic", "kind_of_order_is_decided_in_this_method": false}, "notes_on_the_results": {"notes": ["The cut breaks 14.9 Sr–Zn (3.45 Å), 11.2 Sr–Sr (4.01 to 4.12 Å) and 3.7 Zn–Zn (2.65 Å) bonds per nm², for the two new faces together.", "Another cut of this face gives 0.59 J/m², as the mean of its two sides.", "Another cut of this face gives 0.62 J/m², as the mean of its two sides.", "The remaining notes are on the crystal's structure and ground state.", "The magnetic order is undecided, since no order with opposed spins was tried. DFT often gives a metal weak moments that the real one lacks, so this one's may not be real."]}, "run_times": {"this_property": ["The learned potential PET-OMat, first guess at the structure, which DFT may not use (14 atoms): 9 s on 4 vCPUs (AMD EPYC).", "The learned potential PET-OMat, screening and relaxations of candidate slabs, 3 runs (at most 96 atoms): from 41 s (1 face) to 5.0 min (15 faces) on 16 vCPUs (Intel Xeon), summing to 6.5 min.", "r²SCAN relaxation in a fixed cell, 5 runs (spin-polarised, cell with vacuum): from 61 s (14 atoms, 64 k-points, 5 steps) to 5.9 min (70 atoms, 12 k-points, 6 steps) on 16 vCPUs, summing to 12 min.", "r²SCAN single point, 8 runs (spin-polarised): from 41 s (14 atoms, 144 k-points, cell with vacuum) to 8.7 min (14 atoms, 560 k-points) on 16 vCPUs, summing to 36 min.", "Together these used 15 vCPU-hours.", "These runs were for 5 cuts of its faces together."]}}